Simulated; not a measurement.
{"formula": "GdAgO2", "space_group": "P6_3/mmc", "property": "magnetic ground state among collinear orders", "method": {"name": "r²SCAN", "program": "dft", "known_error": "On compounds whose moments are Gd's in our tests, it told rightly whether a magnet has a net moment or is an antiferromagnet in 74 of 88, and gave a net moment to 14 of the 68 antiferromagnets. Its competing phases and elements may have used any of our builds. Put on one zero, their energies agreed within 0.13 meV per atom in nine of ten, but about one magnetic run in fifty ended in another state."}, "notes": ["The moments are spins alone, and a site's is that within a sphere whose radius is about 0.4 of its atom's shortest bond.", "The gap in r²SCAN is typically 20 to 30% too narrow, by our tests.", "The nearest spins form triangles, whose three spins can't all be opposed. So a non-collinear order, which this search leaves out, may be lower."], "caution": "Some of these results are doubtful; see the notes after them.", "structure": {"cell": {"a": 3.58, "c": 12.41}, "sites": [["Ag", "2c", "1/3", "2/3", 0.25], ["Gd", "2a", 0, 0, 0], ["O", "4f", "1/3", "2/3", 0.0845]], "relaxed_in": "r²SCAN", "starting_structure": "a calculated one from the Open Quantum Materials Database"}, "values": {"magnetic_order": "antiferromagnetic", "kind_of_order_is_decided_in_this_method": true, "net_moment_μB_per_formula_unit": 0.0, "site_moments_μB": {"Gd": [6.86, -6.86]}, "list_of_orders": [{"order": "the ground state's order (spins opposed in 2/3 of the Gd–Gd pairs at 3.58 Å and 3/4 at 6.20 Å)", "energy_meV_per_magnetic_atom": -4.6}, {"order": "spins opposed in 2/3 of the Gd–Gd pairs at 3.58 Å and half at 6.20 Å", "energy_meV_per_magnetic_atom": -4.6}, {"order": "spins opposed in 2/3 of the Gd–Gd pairs at 3.58 Å and 5/8 at 6.20 Å", "energy_meV_per_magnetic_atom": -4.6}, {"order": "spins opposed in 2/3 of the Gd–Gd pairs at 3.58 Å and 1/4 at 6.20 Å", "energy_meV_per_magnetic_atom": -4.5}, {"order": "parallel spins", "energy_meV_per_magnetic_atom": 0}]}, "ground_state": {"method": "r²SCAN", "program": "dft", "energy_above_hull_meV_per_atom": 4}, "notes_on_the_results": {"notes": ["By their coarse meshes of k-points, the list's energies can be several meV off.", "Spins are opposed in 2/3 of the Gd–Gd pairs at 3.58 Å. The spins form alternating (102) layers, 2.8 Å apart.", "This is the lowest state found from eight collinear starts. The list's distances and energies, per Gd, are from rougher runs with fewer k-points, on the structure relaxed from parallel spins. With the full k-points, and relaxed only where that promised a gain, this state lies 4.6 meV per Gd below parallel spins. Relaxing this order promised next to no gain, so its structure is the one to which the parallel start relaxed. The list leaves out further states, from −0.1 up."]}}